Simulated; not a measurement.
{"formula": "HfGeS", "space_group": "P4/nmm", "property": "surface energy and work function", "of": {"face": "(1 0 0)", "termination": "half a plane of HfGeS, with HfGeS at 1.81 Å beneath it as cut"}, "method": {"name": "r²SCAN on a slab", "program": "dft", "known_error": "In our r²SCAN tests, work functions were 0.2 eV too low on average and up to 0.7 (37 faces of 16 crystals), and five elements' mean surface energies within 21% of measurement; compounds' are untested."}, "notes": ["The surface stress is rough: in our test on one face of a metal, it went from 0.8 to 1.9 N/m with the mesh and the thickness.", "The cut leaves half of one plane on each side, and a face that ends in a whole plane can have very different values.", "The cut breaks 13.9 Hf–S (2.70 Å), 6.9 Ge–Ge (2.56 Å), 6.9 Hf–Ge (2.83 Å) and 6.9 Hf–Hf (3.62 Å) bonds per nm², for the two new faces together.", "The slab is bare and stoichiometric. A learned potential (PET-OMat) chose its cut and starting positions, from which r²SCAN relaxed it. A reconstruction may have been missed, and no other thickness was tried.", "The values leave out spin–orbit coupling."], "values": {"surface_energy_J_per_m2": 1.24, "work_function_eV": 4.52, "tensile_surface_stress_averaged_over_directions_N_per_m": 1.5, "outer_atoms_move_out_from_slab_middle_A": {"Hf": -0.5, "S": -0.01, "Ge": 0.06}}, "structure": {"origin_choice": 2, "cell": {"a": 3.617, "c": 7.965}, "sites": [["Hf", "2c", 0.25, 0.25, 0.2731], ["Ge", "2a", 0.75, 0.25, 0], ["S", "2c", 0.25, 0.25, 0.6201]], "relaxed_in": "r²SCAN", "starting_structure": "a measured one from the Crystallography Open Database", "slab": {"atoms": 48, "thickness_A": 14.5, "surface_cell": {"a": 3.62, "b": 15.93, "gamma": 90.0}}}, "ground_state": {"method": "r²SCAN", "program": "dft", "energy_above_hull_meV_per_atom": 0, "magnetic_order": "none"}, "notes_on_the_results": {"notes": ["Another cut of this face gives 1.22 J/m²."]}, "run_times": {"this_property": ["The learned potential PET-OMat, first guess at the structure, which DFT may not use (6 atoms): 10 s on 4 vCPUs (AMD EPYC).", "The learned potential PET-OMat, screening and relaxations of candidate slabs, 3 runs (at most 112 atoms): from 23 s (1 face) to 60 s (12 faces) on 16 vCPUs, summing to 1.9 min.", "r²SCAN relaxation in a fixed cell, 4 runs (cell with vacuum): from 12 s (12 atoms, 100 k-points, 4 steps) to 2.9 min (48 atoms, 30 k-points, 6 steps) on 16 vCPUs (AMD EPYC), summing to 4.2 min.", "r²SCAN single point, 4 runs: from 22 s (6 atoms, 2,025 k-points) to 49 s (6 atoms, 2,100 k-points) on 4 vCPUs (AMD EPYC), summing to 2.2 min.", "r²SCAN single point, 4 runs: from 21 s (24 atoms, 105 k-points, cell with vacuum) to 2.6 min (48 atoms, 60 k-points, cell with vacuum) on 16 vCPUs (AMD EPYC), summing to 4.1 min.", "Together these used 2.9 vCPU-hours.", "These runs were for 4 cuts of its faces together."]}}